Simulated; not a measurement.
{"formula": "ErPN2", "space_group": "P2_1/m", "property": "orbital make-up of the electronic states", "method": {"name": "r²SCAN, with Löwdin's projections of the states", "program": "our DFT code", "known_error": "In our tests on 61 crystals, our DFT code and VASP agreed within 0.05 eV on a centre and 1 point on a share nine times in ten, but another choice of orbitals often changes a share by 10 to 60% of itself, and typically moves a centre by 0.1 eV, or by 0.3 for an early metal's d and 0.7 for a metal's p."}, "notes": ["Our DFT code projects the states on free atoms' orbitals, made orthogonal by Löwdin's method, and our own script averages over energy, so counts and shares are approximate.", "A shell's centre is the mean energy of the middle 80% of its filled states, over all its element's atoms, and its marks are the means around their 10% and 90% points. Its count includes its share of the bonds, so a formally empty shell has one too.", "Energies are from the valence-band top, and states are counted down to −12 eV. A shell may have gaps between its marks, so its centre is a mean and needn't be a level. Weight in a distant band can pull a mark far out, and the centre too.", "The shares of the highest filled and the lowest empty state are means over any states that are degenerate with them. Those within 0.3 eV can differ, since a flatter band nearby can outweigh that state.", "The rest of the states lies in shells that aren't named, such as most elements' outer s, or in no orbital, as between the atoms. Most metals' empty p shells aren't projected on, so their neighbours' counts and shares take in part of that weight.", "The d shell of Er is wide enough to take in part of the neighbours' states, so its weight in the filled states can be too high.", "The remaining notes are on the crystal's structure and ground state.", "Er is calculated as trivalent, with its 4f electrons held in the core, so their moment and levels are left out. Its PAW file is pslibrary's, regenerated with an added f projector that was set by agreement with VASP."], "caution": "Some of these results are doubtful; see the notes after them.", "structure": {"cell": {"a": 5.67, "b": 3.52, "c": 6.15, "beta": 112.87}, "sites": [["Er", "2e", 0.0572, 0.25, 0.2741], ["P", "2e", 0.4894, 0.25, 0.8812], ["N", "2e", 0.2071, 0.25, 0.6759], ["N", "2e", 0.7539, 0.25, 0.8417]], "relaxed_in": "r²SCAN", "starting_structure": "a calculated one from the Alexandria database"}, "values": {"filled_shells": {"Er 5d": {"electrons_per_atom": 1.4, "centre_eV": -4.54, "lower_mark_eV": -7.8, "upper_mark_eV": -2.4}, "P 3p": {"electrons_per_atom": 2.2, "centre_eV": -6.55, "lower_mark_eV": -10.6, "upper_mark_eV": -2.5}, "N 2p": {"electrons_per_atom": 4.3, "centre_eV": -4.1, "lower_mark_eV": -7.0, "upper_mark_eV": -2.1}}, "shares_within_0.3_eV_of_the_valence_band_top_percent": {"N 2p": 59, "P 3p": 28, "Er 5d": 5, "the rest": 8}, "shares_within_0.3_eV_of_the_conduction_band_bottom_percent": {"P 3p": 42, "Er 5d": 17, "N 2p": 12, "the rest": 28}, "shares_of_the_highest_filled_state_percent": {"N 2p": 64, "P 3p": 28, "Er 5d": 1, "the rest": 8}, "shares_of_the_lowest_empty_state_percent": {"P 3p": 56, "Er 5d": 12, "N 2p": 6, "the rest": 26}}, "ground_state": {"method": "r²SCAN", "program": "our DFT code", "energy_above_hull_meV_per_atom": 120, "magnetic_order_without_4f_moments": "none"}, "notes_on_the_results": {"notes": ["What a shell has below the lowest energy that is counted, as in the 2s bands of N, O and F, is left out, so its count can be short. That limit may run through a band here, so the marks and centres of P 3p may depend on it.", "The remaining notes are on the crystal's structure and ground state.", "In r²SCAN, a gap as narrow as this crystal's is often half the real one, or less."]}, "run_times": {"this_property": ["Our DFT code, r²SCAN single point with density of states (8 atoms, 240 k-points, 1,760-point k-mesh for the density of states): 7 s on 16 vCPUs (AMD EPYC)."]}}